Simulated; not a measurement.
{"formula": "Tm2Ni3Si5", "space_group": "Ibam", "property": "electric field gradients and quadrupole couplings", "method": {"name": "r²SCAN", "program": "our DFT code", "known_error": "In our tests on 74 crystals, 83 quadrupole couplings of various elements lay typically 10% from the measured ones, and within 25% four times in five, though small ones can be far off."}, "notes": ["The gradients are for atoms at rest. Vzz is the tensor's principal value of largest size. A coupling is the size of eQVzz/h, for the isotope's tabulated quadrupole moment Q (Stone, IAEA, INDC(NDS)-0833, 2021). A site's number counts its element's sites in the structure's order.", "In our tests on five metals of lanthanides with 4f in the core, each relaxed in both codes, our DFT code's and VASP's gradients at atoms other than the lanthanide and Pt differed by up to a quarter, and small ones and their asymmetries by more.", "Any hyperfine field from the 4f moments of Tm is left out.", "The remaining notes are on the crystal's structure and ground state.", "Tm is calculated as trivalent, with its 4f electrons held in the core, so their moment and levels are left out. Its PAW file is pslibrary's, regenerated with an added f projector that was set by agreement with VASP."], "caution": "Some of these results are doubtful; see the notes after them.", "values": {"sites": {"Tm": {"Vzz_1e21_V_per_m2": null}, "Ni1": {"Vzz_1e21_V_per_m2": -2.26, "asymmetry": 0.95, "Vzz_axis": "along c", "isotope": "61Ni", "quadrupole_coupling_size_MHz": 8.84, "highest_NQR_line_MHz": 5.04}, "Ni2": {"Vzz_1e21_V_per_m2": 0.9, "asymmetry": 0.91, "Vzz_axis": "at 21° to its shortest bond (to Si)", "isotope": "61Ni", "quadrupole_coupling_size_MHz": 3.51, "highest_NQR_line_MHz": 1.98}, "Si1": {"Vzz_1e21_V_per_m2": -2.2, "asymmetry": 0.43}, "Si2": {"Vzz_1e21_V_per_m2": -3.25, "asymmetry": 0.46}, "Si3": {"Vzz_1e21_V_per_m2": -3.18, "asymmetry": 0.29}}}, "structure": {"cell": {"a": 9.514, "b": 10.929, "c": 5.58}, "sites": [["Tm", "8j", 0.236, 0.3686, 0], ["Ni", "4a", 0, 0, 0.25], ["Ni", "8j", 0.1146, 0.634, 0], ["Si", "4b", 0.5, 0, 0.25], ["Si", "8g", 0, 0.2348, 0.25], ["Si", "8j", 0.1521, 0.1074, 0]], "relaxed_in": "r²SCAN", "starting_structure": "a calculated one from the Materials Project"}, "ground_state": {"method": "r²SCAN", "program": "our DFT code", "energy_above_hull_meV_per_atom": 0, "magnetic_order_without_4f_moments": "none"}, "notes_on_the_results": {"notes": ["In 10²¹ V/m², Vzz comes out as +6.86 (asymmetry 0.83) at Tm. That isn't given as a value, since the 4f electrons are frozen as a round shell, which leaves out their own gradient.", "At Ni2, a coarser mesh of k-points changes the gradient by 6%.", "By Löwdin's projections, Ni1's d orbitals hold 8.89 electrons, and dxy + dx²−y² − (dxz + dyz)/2 − dz² is −0.09, with z along the axis of Vzz; Ni2's d orbitals hold 8.88 electrons, and dxy + dx²−y² − (dxz + dyz)/2 − dz² is +0.03, with z along the axis of Vzz. These counts move charge from anions to cations, so they compare only between sites with like neighbours, and to about 0.03 electron. A positive imbalance makes Vzz more positive, but uneven p orbitals, which aren't counted, often outweigh it.", "The gradient at Ni1 and Ni2 is less sure than the known error says. In our repeats of gradients over 0.3 × 10²¹ V/m² that passed our other checks, our DFT code's and VASP's sizes differed by over a quarter at 17 of 48 sites of Ni and 12 of 44 of Ir, against 4% of all others.", "At Si1, Si2 and Si3, a coarser mesh of k-points may change the gradient by up to a quarter, or by 0.04 × 10²¹ V/m² where it is small.", "Where the asymmetry is near 1, Vzz's sign and axis say little."]}, "run_times": {"this_property": ["Our DFT code, r²SCAN single point with electric field gradients, 2 runs (20 atoms): 19 s (360 k-points) and 29 s (720 k-points) on 16 vCPUs (AMD EPYC).", "Our DFT code, r²SCAN single point (20 atoms, 360 k-points): 22 s on 16 vCPUs (AMD EPYC).", "Together these used 19 vCPU-minutes."]}}